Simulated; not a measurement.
{"formula": "TiO2", "space_group": "I4_1/amd", "property": "a first look at the phonon spectrum and its stability", "method": {"name": "harmonic phonons in a learned potential, starting from the crystal as relaxed in r²SCAN", "program": "the learned potential PET-OMAD", "settings": {"potential": "PET-OMAD"}, "run_in": "PET-OMAD", "by_quantity": ["standard entropy: PET-OMAD, harmonic, on a structure that the potential relaxed and DFT didn't, at 298 K", "heat capacity: PET-OMAD, harmonic, at constant volume, on a structure that the potential relaxed and DFT didn't, at 298 K", "highest phonon at Γ without LO–TO splitting: PET-OMAD, harmonic, on a structure that the potential relaxed and DFT didn't"], "in_general": "The potential, and not DFT, relaxes the crystal. Force constants come from moving each atom in a supercell. A potential has no electric fields or spins, so the LO–TO splitting is missing. In PET-MAD, 14 of 217 non-magnetic crystals known at room temperature have imaginary modes, and nine in ten of the stable ones' entropies lie within 8% of measured ones (CRC Handbook; Robie and Hemingway, 1995). The potential gives the forces, and no DFT is run. Our own scripts relax the crystal, and find the force constants and frequencies at the calculated wavevectors. phonopy interpolates, and the scripts sum over its modes."}, "notes": ["Dispersion: every mode's frequency in cm⁻¹ along three lines from Γ, in the reciprocal axes of the conventional cell, up to the wave that doubles the primitive cell. A point with * is interpolated."], "structure": {"origin_choice": 2, "cell": {"a": 3.778, "c": 9.583}, "sites": [["Ti", "4a", 0, 0.75, 0.125], ["O", "8e", 0, 0.25, 0.0823]], "relaxed_in": "r²SCAN", "starting_structure": "a measured one from the Crystallography Open Database"}, "values": {"has_no_imaginary_phonon_by_a_learned_potential": true, "lowest_optical_phonon_at_Γ_(negative_if_imaginary)_by_a_learned_potential_in_cm⁻¹": 127, "highest_phonon_at_Γ_without_the_LO_shift_by_a_learned_potential_in_cm⁻¹": 614, "lowest_phonon_among_the_waves_that_double_the_cell_(negative_if_imaginary)_by_a_learned_potential_in_cm⁻¹": 63, "most_imaginary_phonon_(negative_or_0_if_there_is_none)_by_a_learned_potential_in_cm⁻¹": 0, "top_of_the_phonon_spectrum_by_a_learned_potential_in_cm⁻¹": 913, "mean_phonon_frequency_by_a_learned_potential_in_cm⁻¹": 377, "ratio_of_the_lowest_phonon_gap's_upper_edge_to_its_lower_(1_if_there_is_no_gap)_by_a_learned_potential": 1, "zero-point_energy_by_a_learned_potential_in_meV_per_atom": 70.1, "vibrational_entropy_at_298_K_by_a_learned_potential_in_J/(K·mol_of_atoms)": 17.5, "harmonic_heat_capacity_at_298_K_by_a_learned_potential_in_J/(K·mol_of_atoms)": 18.7}, "notes_on_the_results": {"notes": ["Harmonic phonons in the learned potential PET-OMAD, which learned PBEsol, from moving each atom in a supercell at least 10 Å across. The potential itself relaxed the crystal, to 11.30 Å³ per atom, and every value here is for that structure, which DFT didn't relax. The potential has no electric fields, so a polar insulator's LO–TO splitting is missing, and the top of its spectrum may be too low.", "Stability: no mode is imaginary at the wavevectors that were calculated, and the interpolation finds none between them, though it can miss a weak instability to a uniform strain.", "At Γ the optical modes are at 127 (×2), 167 (×2), 232 (×2), 357, 375, 414 (×2), 469, 506, 532 and 614 (×2) cm⁻¹. The whole spectrum's top is 913 cm⁻¹.", "On the zone's boundary, where a wave doubles the cell, the lowest mode at each point is 63 cm⁻¹ at q = (0, 0, 1), 99 cm⁻¹ at q = (1/2, 0, 1/2) and 115 cm⁻¹ at q = (1/2, 1/2, 0). The softest has 68% of its kinetic energy on Ti and 32% on O, and moves the atoms mostly perpendicular to c. Ti moves furthest. Here q is in the reciprocal axes of the conventional cell.", "The spectrum has no gap wider than 6 cm⁻¹.", "The mean frequency is 377 cm⁻¹. By element it is 289 for Ti and 421 for O. At 298 K the root-mean-square displacement along one axis, averaged over all directions, is 0.071 Å for Ti and 0.086 Å for O.", "The zero-point energy is 70.1 meV per atom, and the vibrational free energy, with it, is 47 meV per atom at 298 K, −33 at 600 K and −194 at 1000 K. At 298 K the entropy is 17.5 and the heat capacity at constant volume 18.7 J/(K·mol of atoms), which is 75% of 3R. These leave out anharmonicity, thermal expansion and any part of the electrons or spins.", "Along (ζ, 0, 0), ζ = 0: 0 (×3), 127 (×2), 167 (×2), 232 (×2), 357, 375, 414 (×2), 469, 506, 532, 614 (×2); ζ = 1/4*: 82, 95, 159, 175, 178, 220, 254, 293, 304, 378, 418, 444, 453, 460, 493, 625, 686, 701; ζ = 1/2: 99, 138, 149, 190, 229, 265, 270, 301, 329, 376, 380, 412, 474, 485, 508, 609, 736, 792; ζ = 3/4*: 89, 118, 182, 184, 184, 212, 278, 283, 305, 310, 359, 450, 467, 479, 503, 623, 701, 745; ζ = 1: 63 (×2), 143 (×2), 155 (×2), 239 (×2), 266 (×2), 390 (×2), 482 (×2), 616 (×2), 653 (×2).", "Along (ζ, ζ, 0), ζ = 0: as above; ζ = 1/8*: 57, 76, 138, 158, 176, 204, 214, 242, 332, 363, 392, 417, 465, 475, 490, 615, 619, 687; ζ = 1/4: 119, 127, 143, 226, 235, 250, 278, 287, 370, 393, 397, 407, 441, 494, 507, 615, 751, 870; ζ = 3/8*: 115, 141, 170, 191, 277, 321, 326, 337, 375, 378, 393, 446, 479, 489, 554, 608, 765, 897; ζ = 1/2: 115 (×2), 182 (×2), 330 (×2), 349 (×2), 383 (×2), 442 (×2), 482 (×2), 589 (×2), 798 (×2).", "Along (0, 0, ζ), ζ = 0: as above; ζ = 1/4*: 26 (×2), 80, 128 (×2), 166 (×2), 237 (×2), 350, 411 (×2), 461, 504, 514, 567, 614 (×2); ζ = 1/2: 47 (×2), 123, 133 (×2), 162 (×2), 248 (×2), 334, 403 (×2), 466, 499, 575, 615 (×2), 704; ζ = 3/4*: 59 (×2), 139 (×2), 156, 158 (×2), 261 (×2), 309, 394 (×2), 474, 492, 575, 615 (×2), 741; ζ = 1: 63 (×2), 143 (×2), 155 (×2), 239 (×2), 266 (×2), 390 (×2), 482 (×2), 616 (×2), 653 (×2)."]}, "run_times": {"this_calculation": ["The learned potential PET-OMAD, relaxation, and finite-displacement phonons in a supercell (192 atoms, 36 displacements): 20 s on 4 vCPUs (Intel Xeon).", "phonopy, phonon spectrum and thermal properties from given force constants (6 atoms): 2 s on 4 vCPUs (Intel Xeon).", "phonopy, phonon dispersion from given force constants (6 atoms): 1 s on 4 vCPUs (Intel Xeon).", "Together these used 92 vCPU-seconds."]}}